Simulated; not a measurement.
{"formula": "BiGaO3", "space_group": "R3c", "property": "piezoelectric response", "method": {"name": "r²SCAN, from the Berry phases and stresses of strained cells, the Born charges and the vibrations at Γ, at 0 K", "program": "dft", "known_error": "In our tests of r²SCAN on three crystals like wurtzite, d₃₃ was 2 to 20% from the measured one, and a soft crystal's coefficients, or those whose electrons' and atoms' parts largely cancel, can be much further off."}, "notes": ["The coefficients are the independent ones of one domain, in Voigt's notation, with x along a and y in the plane of a and b. e is for a held strain, and d for a free crystal. Both change sign in the inverted crystal.", "The values leave out spin–orbit coupling.", "The remaining notes are on the crystal's structure and ground state.", "With spin–orbit coupling a gap in r²SCAN is usually too narrow, so it needn't be nearer the real one than the gap without."], "caution": "The crystal's structure or ground state is in some doubt; see the notes after the results.", "values": {"largest_longitudinal_e_C_per_m2": 5.13, "largest_longitudinal_d_pC_per_N": 189, "largest_shear_d_pC_per_N": 374, "size_of_hydrostatic_d_pC_per_N": 27.6, "largest_longitudinal_g_mV_m_per_N": 150, "largest_thickness_coupling_k2_percent": 39.6, "largest_shear_thickness_coupling_k2_percent": 74.4, "largest_clamped_film_e31f_C_per_m2": 9.05, "largest_harvesting_figure_GPa": 96.1, "e_C_per_m2": {"e15": 3.27, "e22": 1.59, "e31": 2.72, "e33": 3.49}, "d_pC_per_N": {"d15": 308, "d22": 106, "d31": 5.5, "d33": 16.6}, "elastic_constants_GPa": {"C11": 247, "C12": 126, "C13": 40.3, "C33": 183, "C44": 35.9, "C14": 36.7}}, "structure": {"cell": {"a": 5.528, "c": 13.744}, "sites": [["Bi", "6a", 0, 0, 0], ["Ga", "6a", 0, 0, 0.2228], ["O", "18b", 0.1174, 0.3508, 0.2878]], "relaxed_in": "r²SCAN", "starting_structure": "a calculated one from the Materials Project"}, "ground_state": {"method": "r²SCAN", "program": "dft", "energy_above_hull_meV_per_atom": 51, "magnetic_order": "none"}, "notes_on_the_results": {"notes": ["The longitudinal e is largest in size along (x, y, z) = (0.00, 0.77, 0.63), at +5.13 C/m². Of that, −0.11 comes from the electrons with the atoms held, and +5.24 from the atoms' shifts.", "A plate's most nearly longitudinal thickness vibration has a coupling k² of up to 39.6%, with the plate's normal along (x, y, z) = (0.00, 0.71, 0.70). Along it, the static permittivity with the cell held is 35.1, and the stiffness against stretching is 127 GPa. A shear thickness vibration's k² is up to 74.4%, with the normal along a. Its motion is along (x, y, z) = (0.00, −0.68, 0.74), with an e of 3.48 C/m² in size and a stiffness at zero field of 10.7 GPa. The static permittivity along that normal is 43.8.", "In a film that its substrate holds in the plane, the transverse coefficient e₃₁,f, which is the charge on its faces for a stretch in the plane, is up to 9.05 C/m² in size, with the film's normal along (x, y, z) = (0.21, 0.98, 0.00). With that normal, e₃₁,f is −9.05 C/m² for a stretch along (x, y, z) = (0.96, −0.21, −0.19), against −0.64 for one across that. Of the −9.05, 0.00 comes from the electrons with the atoms held, and −9.05 from the atoms' shifts. The harvesting figure e₃₁,f²/ε is up to 96.1 GPa, with the normal along (x, y, z) = (0.00, −1.00, 0.02), where e₃₁,f is 8.77 C/m² in size and the film's relative permittivity is 90.5.", "In size, the largest longitudinal d is 189 pC/N, along (x, y, z) = (0.00, 0.89, 0.45). The largest voltage coefficient g of a plate with electrodes on its faces, which is d over the free crystal's permittivity, both along its normal, is 150 mV m/N, along (x, y, z) = (0.00, 0.69, 0.72). The largest shear coefficient of any cut is 374 pC/N in size, with the field along a, and the shear in a plane that contains the field. The hydrostatic coefficient, which is the polarisation that an equal pressure on all sides gives, is 27.6 pC/N in size. For a field along the polar axis, in whichever sense gives the larger result, the least of the three principal strain coefficients is 5.5 pC/N, so the crystal swells in every direction.", "The remaining notes are on the crystal's structure and ground state.", "Another structure of this formula, a measured one (COD 4002370) in space group Pcca, lies 35 meV per atom below the crystal.", "Without spin–orbit coupling, a wide gap in r²SCAN of an oxide of Bi is typically within about 10% of the measured edge of absorption."]}, "run_times": {"this_property": ["r²SCAN DFPT Γ-point phonons, permittivity and Born charges with their ground state (10 atoms, 4×4×4 k-mesh, further k-points of its own for the field's response): 15 s on 16 vCPUs (AMD EPYC).", "r²SCAN single point with Berry-phase polarisation, 5 runs (10 atoms, 5×5×5 k-mesh): 9 to 13 s each on 4 vCPUs (AMD EPYC), summing to 61 s.", "Together these used 8.1 vCPU-minutes."]}}